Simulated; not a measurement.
{"formula": "CoP3O9", "space_group": "Pccn", "property": "altermagnetism and spin splitting", "method": {"name": "r²SCAN+U (U = 2.3 eV on Co)", "program": "dft", "known_error": "Its classing of a given order agreed with a second analysis for all 137 antiferromagnets in our tests, and r²SCAN overstated the largest splitting by 40% in the one metal that we set against photoemission (Yang et al., arXiv:2405.12575)."}, "notes": ["These values belong to the calculated collinear order, which may well not be the real one, and another order would have others.", "The remaining notes are on the crystal's structure and ground state.", "In our tests on oxides, the gap in r²SCAN with a U missed measured ones by 0.5 eV on average, and was about as often too wide as too narrow.", "r²SCAN+U can choose the wrong magnetic order, or give one to a crystal that really has none."], "caution": "Some of these results are doubtful; see the notes after them.", "structure": {"cell": {"a": 6.311, "b": 10.652, "c": 9.693}, "sites": [["Co", "4a", 0, 0, 0], ["P", "4c", 0.25, 0.25, 0.0727], ["P", "8e", 0.1393, 0.6321, 0.7941], ["O", "4d", 0.25, 0.75, 0.2207], ["O", "8e", 0.0892, 0.1911, 0.6767], ["O", "8e", 0.1116, 0.5298, 0.6914], ["O", "8e", 0.1532, 0.1506, 0.9842], ["O", "8e", 0.2468, 0.6006, 0.9264]], "relaxed_in": "r²SCAN+U (U = 2.3 eV on Co)", "starting_structure": "a calculated one from the Materials Project"}, "values": {"is_altermagnet": true, "largest_spin_moment_within_a_sphere_μB": 3.09, "wave_type": "d", "mean_splitting_in_the_top_1_eV_of_filled_states_eV": 0.013, "mean_splitting_in_the_bottom_1_eV_of_empty_states_eV": 0.002, "largest_splitting_in_those_filled_states_eV": 0.116, "is_clearly_below_other_sorts_of_order": false, "best_other_order_less_best_altermagnet_meV_per_magnetic_atom": -0.1}, "ground_state": {"method": "r²SCAN+U", "program": "dft", "energy_above_hull_meV_per_atom": 0, "magnetic_order": "antiferromagnetic", "kind_of_order_is_decided_in_this_method": false}, "notes_on_the_results": {"notes": ["In the calculated order, spins are opposed in all of the Co–Co pairs at 5.78 Å and in all at 6.19 Å. The real crystal's pattern can be another.", "It is an altermagnet, of d-wave type. No translation or inversion takes one spin's atoms to the other's, but a twofold rotation does. So the two spins' bands are split, with a sign that changes across two surfaces through Γ. Of the orders that were searched, the best that isn't an altermagnet lies within 0.5 meV per Co of it, which is too close to rank. That compares the best order of each sort on the structure and k-points of the search's rougher runs, and so leaves out what each gains by relaxing. An order that alternates from cell to cell is no altermagnet. For each of the 7 distinct ways to double the cell, the one that is most like this order was also run, with no atom moved from this order's own relaxed structure. The lowest of those, which alternates across the (111) planes, lies within 0.5 meV per Co of it, which is too close to rank. The energy that is given for the best other order counts the lowest of the doubled cells too.", "The splittings leave out spin–orbit coupling, and are between each band and the same band of the other spin at its k-point. A mean splitting is over a mesh of 251 k-points that is skewed to keep off the planes where symmetry allows no splitting. The largest splitting found in the top 1 eV of the filled states is 0.12 eV, between −1.03 and −0.92 eV from the valence top, at a point near k = (0.33, 0.06, 0.21). Bands are paired in order of energy, which understates a splitting where they cross. Here k is in the reciprocal axes of the conventional cell."]}, "run_times": {"this_property": ["r²SCAN+U single point with band energies (52 atoms, 60 k-points, bands at 125 k-points, spin-polarised): 3.0 min on 16 vCPUs (Intel Xeon).", "r²SCAN+U single point, 8 runs (spin-polarised): from 48 s to 2.2 min (both of those: 104 atoms, 16 k-points) on 16 vCPUs, summing to 9.9 min.", "Together these used 3.4 vCPU-hours."]}}